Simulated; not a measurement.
{"formula": "K2GaNpCl6", "space_group": "R3", "property": "Mössbauer parameters", "of": {"nucleus": "237Np"}, "method": {"name": "r²SCAN", "program": "dft", "known_error": "In our tests its isomer shifts missed 6 measured ones by 6 mm/s on average, of a range of 92."}, "notes": ["The parameters are for atoms at rest. They are calculated with harder PAW data than usual. Velocities are for the γ ray of 59.54 keV. They are calculated without the U, on the structure and in the magnetic order that r²SCAN+U gave. The coupling is eQVzz, for the ground level's tabulated quadrupole moment Q of +3886 mb (Stone, IAEA, INDC(NDS)-0833, 2021).", "The isomer shift is against NpAl₂, from the density at the nucleus by a straight line that is fitted to the measured shifts of 6 sites. So few sites, of which only one is in a metal, make the known error itself unsure. The one of Np(VI) was missed by 16 mm/s when it was left out of the fit. We haven't compared this nucleus's calculated couplings with measured ones.", "Spin–orbit coupling is left out, which can move the gradients at and beside Np. In our tests it moved some heavy elements' by next to nothing, and Bi's in Bi₂Se₃ by over half.", "The gradients are those of the magnetic state, whose order, uneven filling of the orbitals or slight distortion can give a site a gradient or an asymmetry that the structure's symmetry forbids.", "The remaining notes are on the crystal's structure and ground state.", "The ground state's moments on neptunium are the spins alone, without the orbital moments that spin–orbit coupling brings. The real moments on neptunium, and their order, may be quite different, or they may vanish.", "r²SCAN+U can choose the wrong magnetic order, or give one to a crystal that really has none."], "caution": "The crystal's structure or ground state is in some doubt; see the notes after the results.", "values": {"sites": {"Np": {"isomer_shift_mm_per_s": 29, "quadrupole_coupling_mm_per_s": null}}}, "structure": {"cell": {"a": 7.636, "c": 19.636}, "sites": [["K", "3a", 0, 0, 0], ["K", "3a", 0, 0, 0.4925], ["Ga", "3a", 0, 0, 0.2121], ["Np", "3a", 0, 0, 0.7045], ["Cl", "9b", 0.0027, 0.3935, 0.4446], ["Cl", "9b", 0.0695, 0.6986, 0.2816]], "relaxed_in": "r²SCAN+U (U = 1 eV on Np)", "starting_structure": "a calculated one from the Alexandria database"}, "ground_state": {"method": "r²SCAN+U", "program": "dft", "energy_above_hull_meV_per_atom": 104, "magnetic_order": "ferromagnetic", "kind_of_order_is_decided_in_this_method": false}, "notes_on_the_results": {"notes": ["At Np the calculation gives a quadrupole coupling eQVzz of −7.82 mm/s, from Vzz = −4.00 along c and η = 0, with Vzz in 10²¹ V/m².", "No quadrupole coupling is given as a value, since the f shell may be partly filled, and this calculation can't be relied on for which of its orbitals are filled.", "No hyperfine field is given, since at Np it usually comes mostly from the 5f electrons' orbital moment, which needs spin–orbit coupling.", "The remaining notes are on the crystal's structure and ground state.", "The magnetic order is undecided, since the lowest states are too close to rank with confidence. The spins lie 7.6 Å or more apart and hardly couple, so they would be paramagnetic at all but the lowest temperatures.", "The gap depends on the order: in r²SCAN+U and on the same k-points, another state, with opposed spins and no net moment, has a gap that is 0.07 eV wider.", "The electrons with a U may settle in several states, and this is the lowest that a search found in this cell."]}, "run_times": {"this_property": ["r²SCAN single point (10 atoms, 3×3×3 k-mesh, spin-polarised): 36 s on 4 vCPUs (Intel Xeon).", "r²SCAN single point (10 atoms, 5×5×5 k-mesh, spin-polarised): 24 s on 16 vCPUs (Intel Xeon).", "r²SCAN single point with electric field gradients (10 atoms, 5×5×5 k-mesh, spin-polarised, 800 eV cutoff): 67 s on 16 vCPUs (Intel Xeon).", "Together these used 27 vCPU-minutes."]}}